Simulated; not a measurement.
{"formula": "P4ON6", "space_group": "Pnnm", "property": "point defect", "of": {"defect": "S on N's site", "site": ["N", "8h", 0.1754, 0.8795, 0.2986]}, "method": {"name": "HSE06 supercell at one k-point, with the atoms held where r²SCAN left them after a search in PBEsol, and corrected for its size", "program": "VASP 6.6.1, with our DFT code for the band gap and the permittivities, and pydefect 0.10.1 for the correction", "known_error": "Twenty donors' levels were 0.13 eV from measured ones on average, but the eight deeper than 0.1 eV were 0.3 off and the worst 1.2."}, "notes": ["Only the nearest neighbours are listed, so longer bonds may be left out.", "The remaining notes are on the crystal's structure and ground state.", "The gap in r²SCAN is typically 20 to 30% too narrow, by our tests."], "caution": "Some of these results are doubtful; see the notes after them.", "structure": {"cell": {"a": 6.115, "b": 6.859, "c": 6.839}, "sites": [["P", "4e", 0, 0, 0.1859], ["P", "4g", 0.2057, 0.36, 0], ["O", "2c", 0, 0.5, 0], ["N", "4g", 0.1021, 0.137, 0], ["N", "8h", 0.1754, 0.8795, 0.2986]], "relaxed_in": "r²SCAN", "starting_structure": "a calculated one from the Materials Project"}, "values": {"host_band_gap_eV": 6.02, "stable_charges": null, "transition_levels": [{"charges": "+1/-1", "above_valence_band_eV": 3.29, "below_conduction_band_eV": 2.73}, {"charges": "-1/-3", "above_valence_band_eV": null, "below_conduction_band_eV": null}]}, "ground_state": {"method": "r²SCAN", "program": "our DFT code", "energy_above_hull_meV_per_atom": 0, "magnetic_order": "none"}, "notes_on_the_results": {"notes": ["Charges from +1 to −3 were calculated, in a supercell of 88 atoms whose images lie 11.5 Å apart. There, at one mean-value k-point, away from Γ, VASP relaxed 20 defect structures with PBEsol, and then, with r²SCAN, the best at each charge that the defect held. A relaxation stops, often at its first step in the second functional, once it is predicted to gain under 4 meV more in the first or 8 meV in the second, and that gain is counted. One that runs out of steps may have up to 50 meV left. The size correction (after Kumagai and Oba) uses a static permittivity of 6.0 to 7.6 by axis. Of two sites it is on the one that is lowest at a charge of +1, by 1.02 eV in PBEsol. Its other charges were started only there, and on another site its levels may differ.", "VASP then ran HSE06 on five of the defect's structures and on the perfect cell, with the atoms held. Those are the states that were stable in r²SCAN or might become so, and the hybrid hasn't tested any other charge. The valence-band top is the perfect cell's highest level, moved by r²SCAN's step from its k-point to the true top, and the gap of 6.0 eV is HSE06's by our DFT code.", "The study in r²SCAN has these doubts. At a charge of −3, but for the move of the conduction-band bottom to HSE06's, electrons are bound hardly more deeply than in the perfect crystal, if at all, and may lie on the host. So that charge isn't counted. Whether a charge more negative than −1 is stable isn't known, since that turns on an energy that this method can't give. The hybrid ran only on its structures, so a level beside a charge of −3 isn't settled here either.", "As the Fermi level rises through the gap, the defect's charge seems to go from +1 to −1, then −3. (+1/−1) lies 3.29 eV above the valence-band top and 2.73 eV below the conduction-band bottom. It takes more than one electron at once (negative U), and there the charge 0 lies 0.16 eV higher. (−1/−3) isn't settled, and came out 4.34 eV above the valence-band top and 1.68 eV below the conduction-band bottom. It takes more than one electron at once (negative U), and there the charge −2 lies 0.40 eV higher.", "Counting from the valence-band top, the study from r²SCAN's energies, in the same gap, has (+1/−1) at 3.24 eV; (−1/−3) at 4.31 eV. Not all of that study's levels are settled.", "At a charge of +1, it has 2 P at 2.07 Å, where N had 2 P at 1.56 Å, and lies 0.9 Å off the site. At a charge of −1, it has 1 P at 1.94 Å, where N had 2 P at 1.56 Å (of which 1 P is now 2.77 Å away), and lies 1.3 Å off the site, and one N atom has moved 0.7 Å away from the defect's site. At a charge of −3, it has 1 P at 1.97 Å, where N had 2 P at 1.56 Å (of which 2 P are now 2.87 to 2.98 Å away), and lies 1.9 Å off the site, and one P atom has moved 0.9 Å towards the defect's site.", "HSE06 often makes so wide a gap too narrow, by a few tenths of an eV or, in the widest, by over 2 eV, so levels may lie further from one edge or both than is given, and one just inside the true gap may be missed."]}, "run_times": {"this_property": ["Our DFT code, r²SCAN single point (22 atoms, 36 k-points): 8 s on 4 vCPUs (AMD EPYC).", "Our DFT code, HSE06 single point with band energies (22 atoms, 3×3×3 k-mesh, bands at 7 k-points): 84 s on 16 vCPUs (AMD EPYC).", "Our DFT code, r²SCAN single point with band energies (22 atoms, 90 k-points, bands at 4 k-points): 13 s on 4 vCPUs (AMD EPYC).", "Our DFT code, r²SCAN DFPT Γ-point phonons, permittivity and Born charges with their ground state (22 atoms, 36 k-points, further k-points of its own for the field's response): 30 s on 16 vCPUs (AMD EPYC).", "pydefect, finite-size charge corrections, 25 runs: 2 to 3 s each on 4 vCPUs (AMD EPYC), summing to 55 s.", "Its runs, timed or not, include those on the perfect crystal, and the semilocal search for the defect's structures."]}}